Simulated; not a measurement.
{"formula": "Tl2PaF7", "space_group": "C2/c", "property": "orbital make-up of the electronic states", "method": {"name": "r²SCAN, with Löwdin's projections of the states", "program": "our DFT code", "known_error": "In our tests on 61 crystals, our DFT code and VASP agreed within 0.05 eV on a centre and 1 point on a share nine times in ten, but another choice of orbitals often changes a share by 10 to 60% of itself, and typically moves a centre by 0.1 eV, or by 0.3 for an early metal's d and 0.7 for a metal's p."}, "notes": ["Our DFT code projects the states on free atoms' orbitals, made orthogonal by Löwdin's method, and our own script averages over energy, so counts and shares are approximate.", "A shell's centre is the mean energy of the middle 80% of its filled states, over all its element's atoms, and its marks are the means around their 10% and 90% points. Its count includes its share of the bonds, so a formally empty shell has one too.", "What a shell has below the lowest energy that is counted, as in the 2s bands of N, O and F, is left out, so its count can be short.", "Energies are from the valence-band top, and states are counted down to −12 eV, or −17 for Tl 6s. A shell may have gaps between its marks, so its centre is a mean and needn't be a level. Weight in a distant band can pull a mark far out, and the centre too.", "In reality the 5f states of Pa are much changed by spin–orbit coupling and by correlation, which are left out, so their figures are only a rough guide.", "The shares of the highest filled and the lowest empty state are means over any states that are degenerate with them. Those within 0.3 eV can differ, since a flatter band nearby can outweigh that state.", "The rest of the states lies in shells that aren't named, such as most elements' outer s, or in no orbital, as between the atoms. Most metals' empty p shells aren't projected on, so their neighbours' counts and shares take in part of that weight.", "The d shell of Pa is wide enough to take in part of the neighbours' states, so its weight in the filled states can be too high.", "These states are calculated without spin–orbit coupling, which would split Tl 6p.", "The remaining notes are on the crystal's structure and ground state.", "Few compounds of Pa have been made, so a missing competing phase is likelier than usual.", "Where empty 5f levels set the gap, that in r²SCAN can be far narrower than a hybrid functional's, and we haven't tested it against measurement.", "With spin–orbit coupling a gap in r²SCAN is usually too narrow, so it needn't be nearer the real one than the gap without."], "values": {"filled_shells": {"Tl 6s": {"electrons_per_atom": 1.9, "centre_eV": -1.38, "lower_mark_eV": -4.3, "upper_mark_eV": -0.2}, "Tl 6p": {"electrons_per_atom": 0.4, "centre_eV": -3.04, "lower_mark_eV": -4.2, "upper_mark_eV": -1.2}, "Pa 6d": {"electrons_per_atom": 1.3, "centre_eV": -4.07, "lower_mark_eV": -4.6, "upper_mark_eV": -2.9}, "Pa 5f": {"electrons_per_atom": 1.3, "centre_eV": -2.91, "lower_mark_eV": -4.0, "upper_mark_eV": -1.3}, "F 2p": {"electrons_per_atom": 5.4, "centre_eV": -2.67, "lower_mark_eV": -4.2, "upper_mark_eV": -1.4}}, "shares_within_0.3_eV_of_the_valence_band_top_percent": {"Tl 6s": 59, "F 2p": 35, "Pa 5f": 2, "Tl 6p": 1, "the rest": 1}, "shares_within_0.3_eV_of_the_conduction_band_bottom_percent": {"Pa 5f": 91, "F 2p": 6, "Tl 6p": 1, "the rest": 2}, "shares_of_the_highest_filled_state_percent": {"Tl 6s": 59, "F 2p": 37, "Pa 5f": 2, "Tl 6p": 1, "the rest": 1}, "shares_of_the_lowest_empty_state_percent": {"Pa 5f": 94, "F 2p": 4, "the rest": 1}}, "structure": {"cell": {"a": 14.181, "b": 6.98, "c": 8.171, "beta": 124.7}, "sites": [["Tl", "8f", 0.1706, 0.0077, 0.1021], ["Pa", "4e", 0, 0.4751, 0.25], ["F", "4e", 0, 0.1565, 0.25], ["F", "8f", 0.0718, 0.3717, 0.0777], ["F", "8f", 0.1098, 0.2856, 0.7915], ["F", "8f", 0.1711, 0.3819, 0.4861]], "relaxed_in": "r²SCAN", "starting_structure": "a calculated one from the Alexandria database"}, "ground_state": {"method": "r²SCAN", "program": "our DFT code", "energy_above_hull_meV_per_atom": 0, "magnetic_order": "none"}, "run_times": {"this_property": ["Our DFT code, r²SCAN single point with density of states (20 atoms, 5×5×5 k-mesh, 11×11×11 k-mesh for the density of states): 87 s on 16 vCPUs (Intel Xeon)."]}}